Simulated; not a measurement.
{"formula": "BaFe12O19", "space_group": "P6_3/mmc", "property": "a calculation that gave no result", "of": "relaxed structure and ground state", "method": {"name": "optB88-vdW", "program": "VASP 6.6.1", "in_general": "The crystal is relaxed with density functional theory in VASP, a plane-wave PAW code, using optB88-vdW, a nonlocal van der Waals functional, with spin. DFT starts from a learned potential's guess (PET-MAD or PET-OMat) where that lies near the starting structure, and from the starting structure too where the guess goes far. A few collinear magnetic orders are tried wherever a moment survives, and the relaxation keeps the starting symmetry unless such an order lowers it. All this is at 0 K, for perfectly ordered crystals, without zero-point energy, spin–orbit coupling or a Hubbard U. VASP gives the energies, forces and stresses, and our own optimiser moves the atoms and the cell, with the stress corrected for the finite cutoff."}, "notes": ["Its times may leave out other runs that it had begun."], "structure": {"relaxed_in": null, "starting_structure": "a measured one from the Crystallography Open Database", "before_relaxation": {"space_group": "P6_3/mmc", "cell": {"a": 5.865, "c": 23.099}, "sites": [["Ba", "2c", "1/3", "2/3", 0.25], ["Fe", "2a", 0, 0, 0], ["Fe", "2b", 0, 0, 0.25], ["Fe", "4f", "1/3", "2/3", 0.528], ["Fe", "4f", "1/3", "2/3", 0.6897], ["Fe", "12k", 0.1666, 0.3332, 0.1083], ["O", "4e", 0, 0, 0.1519], ["O", "4f", "1/3", "2/3", 0.0555], ["O", "6h", 0.812, 0.624, 0.25], ["O", "12k", 0.159, 0.318, 0.5523], ["O", "12k", 0.5, 0, 0.1493]]}}, "notes_on_the_results": {"notes": ["It was stopped before it finished."]}, "run_times": {"this_calculation": ["The learned potential PET-OMat, first guess at the structure, which DFT may not use (64 atoms): 13 s on 4 vCPUs (Intel Xeon).", "VASP, optB88-vdW single point (64 atoms, 9 k-points, spin-polarised, light settings): 48 min on 32 vCPUs (AMD EPYC).", "The learned potential PET-OMat, finite-difference Hessian to precondition DFT's relaxation (64 atoms): 23 s on 4 vCPUs (AMD EPYC).", "VASP, optB88-vdW relaxation, unfinished (64 atoms, 50 k-points, spin-polarised): 10 h on 32 vCPUs (AMD EPYC).", "Together these used 345 vCPU-hours."]}}